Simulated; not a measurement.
{"formula": "CaFeZrNbO7", "space_group": "Cc", "property": "orbital make-up of the electronic states", "method": {"name": "r²SCAN+U (U = 2.5 eV on Fe), with Löwdin's projections of the states", "program": "our DFT code", "known_error": "In our tests on eleven compounds of Cr to Ni, VASP's U, which acts on other orbitals than our DFT code's, gave the d states 1 to 9 points more of the valence edge, in one made the lowest empty state another band's, and moved the d states' centre up by up to 0.4 eV and the anion's p down by up to 0.6 in the five where those were compared, while another choice of orbitals often changes a share by 10 to 60% of itself."}, "notes": ["Our DFT code projects the states on free atoms' orbitals, made orthogonal by Löwdin's method, and our own script averages over energy, so counts and shares are approximate.", "A shell's centre is the mean energy of the middle 80% of its filled states, over all its element's atoms, and its marks are the means around their 10% and 90% points. Its count includes its share of the bonds, so a formally empty shell has one too.", "What a shell has below the lowest energy that is counted, as in the 2s bands of N, O and F, is left out, so its count can be short.", "Energies are from the valence-band top, and states are counted down to −12 eV. A shell may have gaps between its marks, so its centre is a mean and needn't be a level. Weight in a distant band can pull a mark far out, and the centre too.", "The U lowers the filled states of the shell that it acts on and raises the empty ones, so these figures depend on its size.", "The shares of the highest filled and the lowest empty state are means over any states that are degenerate with them. Those within 0.3 eV can differ, since a flatter band nearby can outweigh that state.", "The rest of the states lies in shells that aren't named, such as most elements' outer s, or in no orbital, as between the atoms. Most metals' empty p shells aren't projected on, so their neighbours' counts and shares take in part of that weight.", "The empty d shell of Ca is projected on for the shares, and not for the counts.", "The d shell of Ca is wide enough to take in part of the neighbours' states, so its weight in the filled states can be too high.", "The remaining notes are on the crystal's structure and ground state.", "In our tests on oxides, the gap in r²SCAN with a U missed measured ones by 0.5 eV on average, and was about as often too wide as too narrow.", "r²SCAN+U can choose the wrong magnetic order, or give one to a crystal that really has none."], "values": {"filled_shells": {"Fe 3d": {"electrons_per_atom": 5.6, "centre_eV": -5.53, "lower_mark_eV": -6.6, "upper_mark_eV": -1.6}, "Zr 4d": {"electrons_per_atom": 1.7, "centre_eV": -3.37, "lower_mark_eV": -5.0, "upper_mark_eV": -1.6}, "Nb 4d": {"electrons_per_atom": 2.5, "centre_eV": -4.23, "lower_mark_eV": -5.6, "upper_mark_eV": -2.0}, "O 2p": {"electrons_per_atom": 5.0, "centre_eV": -2.55, "lower_mark_eV": -4.9, "upper_mark_eV": -0.9}}, "shares_within_0.3_eV_of_the_valence_band_top_percent": {"O 2p": 77, "Fe 3d": 15, "Zr 4d": 2, "Nb 4d": 1, "Ca 3d": 1, "the rest": 4}, "shares_within_0.3_eV_of_the_conduction_band_bottom_percent": {"Fe 3d": 79, "Nb 4d": 8, "O 2p": 8, "Zr 4d": 2, "Ca 3d": 1, "the rest": 2}, "shares_of_the_highest_filled_state_percent": {"O 2p": 77, "Fe 3d": 16, "Zr 4d": 2, "Nb 4d": 1, "the rest": 4}, "shares_of_the_lowest_empty_state_percent": {"Fe 3d": 79, "Nb 4d": 11, "O 2p": 5, "Zr 4d": 1, "the rest": 3}}, "structure": {"cell": {"a": 12.781, "b": 7.377, "c": 11.495, "beta": 100.81}, "sites": [["Ca", "4a", 0, 0.1244, 0], ["Ca", "4a", 0.2493, 0.1246, 0.5106], ["Fe", "4a", 0.0837, 0.0824, 0.7556], ["Fe", "4a", 0.3742, 0.3838, 0.7415], ["Zr", "4a", 0.0011, 0.357, 0.5228], ["Zr", "4a", 0.2533, 0.3717, 0.9734], ["Nb", "4a", 0.1254, 0.3737, 0.2481], ["Nb", "4a", 0.3702, 0.1117, 0.2596], ["O", "4a", 0.0171, 0.438, 0.7065], ["O", "4a", 0.0257, 0.1633, 0.2195], ["O", "4a", 0.0951, 0.1376, 0.5995], ["O", "4a", 0.1184, 0.3817, 0.4192], ["O", "4a", 0.1349, 0.373, 0.0844], ["O", "4a", 0.1569, 0.1363, 0.906], ["O", "4a", 0.2346, 0.1757, 0.2905], ["O", "4a", 0.2397, 0.4494, 0.7937], ["O", "4a", 0.3298, 0.4171, 0.567], ["O", "4a", 0.3357, 0.172, 0.0853], ["O", "4a", 0.3364, 0.1273, 0.7185], ["O", "4a", 0.4139, 0.3325, 0.9217], ["O", "4a", 0.4224, 0.0808, 0.4319], ["O", "4a", 0.4396, 0.3665, 0.283]], "relaxed_in": "r²SCAN+U (U = 2.5 eV on Fe)", "starting_structure": "a calculated one from the Materials Project"}, "ground_state": {"method": "r²SCAN+U", "program": "our DFT code", "energy_above_hull_meV_per_atom": 21, "magnetic_order": "antiferromagnetic"}, "notes_on_the_results": {"notes": ["The remaining notes are on the crystal's structure and ground state.", "Another structure of this formula, one from the Materials Project in space group C2/c, lies 9 meV per atom below the crystal."]}, "run_times": {"this_property": ["Our DFT code, r²SCAN+U single point with density of states, 2 runs (88 atoms, 36 k-points, 200-point k-mesh for the density of states, spin-polarised): 37 to 46 min each on 16 vCPUs (AMD EPYC).", "Of these, the runs added for the analysis of the shells (methods run: r²SCAN+U) used 12 vCPU-hours.", "Of these, the runs added for the analysis of the band edges (methods run: r²SCAN+U) used 9.9 vCPU-hours.", "A calculation may also rest on runs that weren't added for it."]}}